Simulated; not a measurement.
{"formula": "Ti5Zn", "space_group": "P-62m", "property": "optical response and colour of a metal", "method": {"name": "r²SCAN", "program": "dft", "known_error": "In our tests on 21 metals, its reflectance near 633 nm missed the measured one by 4 percentage points in the median, but by 19 to 28 in copper, TiN and AuAl₂, and in an earlier test by 38 in VN."}, "notes": ["The spectrum is that of independent particles, without local fields or spin–orbit coupling. The free electrons' damping isn't calculated, but taken as 0.1 eV. The transitions between bands are smeared by 0.1 eV, and their lifetimes, which would smooth peaks and dips, are left out.", "A reflectance is a flat surface's at normal incidence, and the colour is that of its mirror reflection in daylight. They and ε are means over polarisations. The film is free-standing and has that mean ε, and the sunlight is AM1.5G. The sphere is far smaller than the wavelength, and a value for a range is a mean over photon energy.", "These are the figures of the magnetic order that is given, and can change much with that order. The plasma energy and colour can be far off if the moments are false.", "The lowest plasmon is taken as the first energy at which ε₁ rises through zero with an ε₂ under 2, or under 5 if that zero is sharp. The strongest peak of energy loss can lie far higher. Over 8 eV ε₁ often grazes zero, so the plasmon can be many eV wide, and another zero could have counted. Its energy hasn't been tested against measurement."], "caution": "The crystal's structure or ground state is in some doubt; see the notes after the results.", "values": {"unscreened_plasma_energy_of_free_electrons_eV": 1.62, "least_unscreened_plasma_energy_over_polarisations_eV": 1.4, "polarisation_of_plasmon_and_onset": "along c", "lowest_plasmon_eV": 15.66, "interband_onset_eV": null, "reflectance_percent": {"450 nm": 54, "550 nm": 58, "633 nm": 59, "650 nm": 60}, "permittivity_at_633_nm": {"ε1": -3.1, "ε2": 24}, "interband_ε2": {"0.5 eV": 69, "0.75 eV": 70, "1 eV": 50, "1.25 eV": 39, "1.5 eV": 36, "2 eV": 23, "3 eV": 16, "5 eV": 5.5}, "plasmonic_quality_−ε1/ε2_at_633_nm": 0.13, "colour_CIELAB": {"L*": 80, "a*": -1, "b*": 2, "C*": 2}, "sunlight_absorbed_by_an_opaque_piece_percent": 39, "daylight_through_a_10_nm_film_percent": 19, "width_of_hyperbolic_range_eV": 0.0, "absorption_of_a_small_sphere_in_water_um2_per_um3": {"400 to 700 nm": 14, "700 to 1350 nm": 3.7}, "mean_interband_ε2_from_800_to_2500_nm": 52}, "structure": {"cell": {"a": 4.982, "c": 4.64}, "sites": [["Ti", "2c", "1/3", "2/3", 0], ["Ti", "3g", 0.3183, 0, 0.5], ["Zn", "1a", 0, 0, 0]], "relaxed_in": "r²SCAN", "starting_structure": "a calculated one from the Open Quantum Materials Database"}, "ground_state": {"method": "r²SCAN", "program": "dft", "energy_above_hull_meV_per_atom": 57, "magnetic_order": "ferromagnetic", "kind_of_order_is_decided_in_this_method": false}, "notes_on_the_results": {"notes": ["The free electrons' plasma energy is 1.62 eV (1.4 across c and 2.0 along c). The plasmon is given for light polarised along c, where the crystal conducts best. That polarisation's ε₁ first rises through zero at 0.40 eV, but with an ε₂ of 87 that is too damped to count as a plasmon. The lowest zero that is sharp, or has little loss, is the plasmon at 15.66 eV.", "Up to 8 eV, the mean ε₂ of the transitions between bands has a local peak of 5.4 at 6.4 eV. For light polarised along c, the ε₂ of the transitions between bands is already over 1 at 0.3 eV, the lowest energy that is looked at, so no onset is given. A clear window, in which it stays under 1 just above the plasmon, is looked for only where the plasmon lies under 5 eV.", "At 633 nm, depending on the polarisation, it reflects 61% across c and 54% along c, a contrast of 7 points.", "The absorption of a small sphere of it in water has no strong, clear peak between 0.5 and 5 eV, but rises to 96 μm² per μm³ by 5 eV. The sphere's plasmon needs ε₁ near −3.5 and a small ε₂.", "From 0.87 eV to 1.65 eV, ε₁ is negative for one polarisation and positive for another, and that is the widest of several such stretches. But to count as hyperbolic it has to be larger in size than ε₂ in both, and no such range is 0.05 eV wide. Within that stretch it comes nearest at 1.44 eV, where ε is 7.8 + 36i across c and −11 + 36i along c.", "The remaining notes are on the crystal's structure and ground state.", "The magnetic order is undecided, since the lowest states are too close to rank with confidence. DFT often gives a metal weak moments that the real one lacks, so this one's may not be real."]}, "run_times": {"this_property": ["r²SCAN single point with independent-particle optics (6 atoms, 1,100 k-points, 93 bands, k·p interpolation between the k-points, spin-polarised): 3.3 min on 4 vCPUs (Intel Xeon)."]}}